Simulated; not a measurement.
{"formula": "Ca2Nb2O7", "space_group": "Fd-3m", "property": "surface energy and band edges", "of": {"face": "(1 1 1)", "terminations": ["half a plane of O, with O at 0.35 Å beneath it as cut", "half a plane of O, with 3 O at 1.51 Å and CaNb3 at 1.91 Å beneath it as cut"]}, "method": {"name": "r²SCAN on a slab", "program": "dft"}, "notes": ["The cut leaves half of one plane on each side, and a face that ends in a whole plane can have very different values.", "The cut breaks 14.8 Ca–O (2.26 to 2.65 Å) and 6.4 Nb–O (1.97 Å) bonds per nm², for the two new faces together.", "The slab's two sides differ, so its energy and stress are their means, and any pair of numbers is in the order of the terminations.", "The slab is bare and stoichiometric. A learned potential (PET-OMat) chose its cut.", "The remaining notes are on the crystal's structure and ground state.", "A real form can lie above another if it is made at high pressure or temperature. DFT can also misrank two forms, as r²SCAN puts rutile above anatase, and hcp Co above bcc.", "The gap in r²SCAN is typically 20 to 30% too narrow, by our tests."], "caution": "Some of these results are doubtful; see the notes after them.", "structure": {"origin_choice": 2, "cell": {"a": 10.435}, "sites": [["Ca", "16c", 0, 0, 0], ["Nb", "16d", 0.5, 0.5, 0.5], ["O", "8a", 0.125, 0.125, 0.125], ["O", "48f", 0.4325, 0.125, 0.125]], "relaxed_in": "r²SCAN", "starting_structure": "a calculated one from the Materials Project", "slab": {"atoms": 132, "thickness_A": 18.1, "surface_cell": {"a": 7.38, "b": 12.78, "gamma": 90.0}}}, "values": {"mean_surface_energy_J_per_m2": null, "ionisation_energy_eV": null, "electron_affinity_eV": null}, "ground_state": {"method": "r²SCAN", "program": "dft", "energy_above_hull_meV_per_atom": 40, "magnetic_order": "none"}, "notes_on_the_results": {"notes": ["As cut, the slab has an electric field inside, from a polar cut or from charge that passes between its sides, and it wasn't relaxed. Another termination of this face needn't have one. Such a field tilts a slab's levels, and makes its energy depend on its thickness. So its figures are unreliable, and none is given as a value.", "The remaining notes are on the crystal's structure and ground state.", "The crystal lies 40 meV per atom above another structure of this formula, in space group Pna2_1."], "on_the_method": {"known_error": "None applies, since it gives no value."}}, "run_times": {"this_property": ["The learned potential PET-OMat, first guess at the structure, which DFT may not use (22 atoms): 10 s on 4 vCPUs (Intel Xeon).", "The learned potential PET-OMat, screening and relaxations of candidate slabs, 6 runs (at most 128 atoms): from 1.9 min (1 face) to 7.7 min (7 faces) on 16 vCPUs, summing to 23 min.", "r²SCAN single point, 21 runs: from 22 s (22 atoms, 99 k-points) to 22 min (176 atoms, 32 k-points, cell with vacuum) on 16 vCPUs, summing to 1.9 h.", "r²SCAN single point, 5 runs: from 16 s (22 atoms, 45 k-points) to 30 s (22 atoms, 44 k-points) on 4 vCPUs, summing to 2.0 min.", "r²SCAN single point with band energies (22 atoms, 3×3×3 k-mesh, bands at 1 k-point): 7 s on 4 vCPUs (AMD EPYC).", "HSE06 single point (22 atoms, 3×3×3 k-mesh): 15 s on 16 vCPUs (AMD EPYC).", "Together these used 37 vCPU-hours.", "These runs were for 7 cuts of its faces together."]}}